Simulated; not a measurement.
{"formula": "Tl2Ag2NpSe4", "space_group": "C2/m", "property": "band gap", "method": {"name": "HSE06, without phonons or spin–orbit coupling", "program": "dft", "known_error": "We have no test on such magnets, and in our tests on four magnetic dioxides of actinides HSE06 missed the measured gap by 0.3 eV on average."}, "notes": ["Whether the gap is direct is judged in the zone of the magnetic cell, which is twice as large as the crystal's primitive cell and folds its bands.", "Spin–orbit coupling, which is left out, splits a partly filled f shell, and may change this gap markedly.", "The remaining notes are on the crystal's structure and ground state.", "A partly filled 5f shell has several states in r²SCAN, and a calculation can end in one that is up to 0.1 eV per atom above the lowest, with another gap and another ranking of the magnetic orders.", "The ground state's moments on neptunium are the spins alone, without the orbital moments that spin–orbit coupling brings. The real moments on neptunium, and their order, may be quite different, or they may vanish.", "r²SCAN puts the filled 5f levels of neptunium too high and the empty ones too low, so the real gap may be much wider than r²SCAN's.", "r²SCAN+rVV10 can choose the wrong magnetic order, or give one to a crystal that really has none."], "caution": "The crystal's structure or ground state is in some doubt; see the notes after the results.", "values": {"band_gap_eV": 1.5, "gap_type": "indirect", "least_direct_gap_eV": 1.6, "band_gap_with_spin_orbit_eV": null}, "structure": {"cell": {"a": 15.279, "b": 4.206, "c": 7.862, "beta": 111.26}, "sites": [["Tl", "4i", 0.1358, 0, 0.5747], ["Ag", "4i", 0.3177, 0, 0.0173], ["Np", "2a", 0, 0, 0], ["Se", "4i", 0.1964, 0, 0.2058], ["Se", "4i", 0.4925, 0, 0.2425]], "relaxed_in": "r²SCAN+rVV10", "starting_structure": "a calculated one from the Alexandria database"}, "ground_state": {"method": "r²SCAN+rVV10", "program": "dft", "energy_above_hull_meV_per_atom": 0, "band_gap_eV": 0.77, "band_gap_with_spin_orbit_eV": 0.65, "magnetic_order": "antiferromagnetic"}, "notes_on_the_results": {"notes": ["HSE06 with spin–orbit coupling isn't set up here for magnets. The change that the coupling makes in r²SCAN+rVV10 would leave a gap of 1.38 eV, but what it does to this partly filled shell there needn't hold in HSE06.", "The remaining notes are on the crystal's structure and ground state.", "The ground state's band edges weren't searched for again with spin–orbit coupling, so its gap with that may be too wide."]}, "run_times": {"this_property": ["HSE06 single point with band energies, 2 runs (18 atoms, 3×3×3 k-mesh, bands at 9 k-points, spin-polarised): 14 to 28 min each on 32 vCPUs (Intel Xeon).", "PBEsol+U single point, 2 runs (18 atoms, 8 k-points, spin-polarised): 32 s to 13 min each on 4 vCPUs (Intel Xeon).", "PBEsol+U search for the lowest filling of the orbitals (18 atoms, 8 k-points, spin-polarised, light settings): 11 min on 4 vCPUs (Intel Xeon).", "Together these used 24 vCPU-hours."]}}